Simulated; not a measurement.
{"formula": "CuZnCoF6", "space_group": "C2/c", "property": "band gap and magnetic moments under pressure", "method": {"name": "r²SCAN+U (U = 2.3 eV on Co), from cells of slightly less and more volume with the shape and atoms relaxed, at 0 K", "program": "dft", "known_error": "In our tests of r²SCAN on nine mostly stiff crystals without moments, the gap's dE/d ln V was on average 1.0 eV from the measured one and its dE/dP 7 meV per GPa, though a soft crystal's error per GPa can be many times that, and those tests say nothing of a magnet's slopes."}, "notes": ["The remaining notes are on the crystal's structure and ground state.", "r²SCAN+U can choose the wrong magnetic order, or give one to a crystal that really has none."], "caution": "The crystal's structure or ground state is in some doubt; see the notes after the results.", "structure": {"cell": {"a": 5.088, "b": 9.118, "c": 8.843, "beta": 91.4}, "sites": [["Cu", "4a", 0, 0, 0], ["Zn", "4e", 0, 0.3217, 0.25], ["Co", "4e", 0, 0.653, 0.25], ["F", "8f", 0.1622, 0.1492, 0.3767], ["F", "8f", 0.1791, 0.4908, 0.3724], ["F", "8f", 0.1809, 0.1849, 0.8648]], "relaxed_in": "r²SCAN+U (U = 2.3 eV on Co)", "starting_structure": "a calculated one from the Alexandria database"}, "values": {"gap_slope_with_pressure_meV_per_GPa": -29.8, "gap_slope_with_log_volume_eV": 2.57, "least_direct_gap_slope_with_log_volume_eV": 2.58, "log_moment_slope_with_log_volume": 0.04, "hydrostatic_bulk_modulus_GPa": 86.3}, "ground_state": {"method": "r²SCAN+U", "program": "dft", "energy_above_hull_meV_per_atom": 49, "band_gap_eV": 1.14, "magnetic_order": "antiferromagnetic", "kind_of_order_is_decided_in_this_method": false}, "notes_on_the_results": {"notes": ["With 2% less and more volume (steps of 0.02 in ln V), and the shape and atoms relaxed, in the same magnetic order, the pressure changes by +1.86 and −1.60 GPa, which is a bulk modulus of 86.3 GPa. Each 1% of volume changes a by 0.13%, b by 0.28% and c by 0.59%, and the angles too.", "The r²SCAN+U gap changes by −50 meV when squeezed and by +53 meV when stretched, so dE/d ln V is 2.57 eV and dE/dP is −29.8 meV per GPa.", "The gap stays direct, so the least direct gap has nearly the same slope.", "The integral of the spin density's size, which is 0.43 μB per atom, changes by −0.09% when squeezed and by +0.09% when stretched, so d ln m/d ln V is 0.04.", "The remaining notes are on the crystal's structure and ground state.", "The crystal's relaxation began in space group P-31c with 18 atoms in the primitive cell, and didn't keep that symmetry.", "The magnetic order is undecided, since the lowest states are too close to rank with confidence.", "The crystal has moments on Cu, which has no U, and in our tests on such compounds the gap in r²SCAN+U was typically a third of HSE06's."]}, "run_times": {"this_property": ["r²SCAN+U relaxation in a fixed cell, 7 runs (36 atoms, 90 k-points, spin-polarised): from 54 s (1 step) to 1.8 min (4 steps) on 16 vCPUs (AMD EPYC), summing to 10 min.", "r²SCAN+U single point with band energies, 3 runs (36 atoms, 90 k-points, bands at 58 k-points, spin-polarised): 48 to 60 s each on 16 vCPUs (AMD EPYC), summing to 2.7 min.", "Together these used 3.5 vCPU-hours."]}}